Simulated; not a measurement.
{"formula": "Sc3NS2", "space_group": "P-3m1", "property": "optical response and colour of a metal", "method": {"name": "r²SCAN", "program": "dft", "known_error": "In our tests on 21 metals, its reflectance near 633 nm missed the measured one by 4 percentage points in the median, but by 19 to 28 in copper, TiN and AuAl₂, and in an earlier test by 38 in VN."}, "notes": ["The spectrum is that of independent particles, without local fields or spin–orbit coupling. The free electrons' damping isn't calculated, but taken as 0.1 eV. The transitions between bands are smeared by 0.1 eV, and their lifetimes, which would smooth peaks and dips, are left out.", "A reflectance is a flat surface's at normal incidence, and the colour is that of its mirror reflection in daylight. They and ε are means over polarisations. The film is free-standing and has that mean ε, and the sunlight is AM1.5G. The sphere is far smaller than the wavelength, and a value for a range is a mean over photon energy. The dip is the lowest clear local minimum from 390 to 750 nm, and its place is only rough.", "The lowest plasmon is taken as the first energy at which ε₁ rises through zero with an ε₂ under 2, or under 5 if that zero is sharp. The strongest peak of energy loss can lie far higher. Over 8 eV ε₁ often grazes zero, so the plasmon can be many eV wide, and another zero could have counted. Its energy hasn't been tested against measurement."], "values": {"unscreened_plasma_energy_of_free_electrons_eV": 4.64, "least_unscreened_plasma_energy_over_polarisations_eV": 4.48, "polarisation_of_plasmon_and_onset": "none, as they are those of the mean ε", "lowest_plasmon_eV": 11.98, "interband_onset_eV": null, "reflectance_percent": {"450 nm": 12, "550 nm": 21, "633 nm": 45, "650 nm": 50}, "permittivity_at_633_nm": {"ε1": -1.6, "ε2": 2.0}, "dip_in_reflectance": {"wavelength_nm": 450, "reflectance_percent": 12}, "interband_ε2": {"0.5 eV": 60, "0.75 eV": 28, "1 eV": 8.4, "1.25 eV": 4.0, "1.5 eV": 2.4, "2 eV": 1.8, "3 eV": 2.0, "5 eV": 6.9}, "plasmonic_quality_−ε1/ε2_at_633_nm": 0.81, "colour_CIELAB": {"L*": 56, "a*": 20, "b*": 25, "C*": 32}, "sunlight_absorbed_by_an_opaque_piece_percent": 43, "daylight_through_a_10_nm_film_percent": 77, "width_of_hyperbolic_range_eV": 0.0, "absorption_of_a_small_sphere_in_water_um2_per_um3": {"400 to 700 nm": 29, "700 to 1350 nm": 15}, "mean_interband_ε2_from_800_to_2500_nm": 18}, "structure": {"cell": {"a": 3.461, "c": 8.898}, "sites": [["Sc", "1a", 0, 0, 0], ["Sc", "2d", "1/3", "2/3", 0.3698], ["N", "1b", 0, 0, 0.5], ["S", "2d", "1/3", "2/3", 0.8209]], "relaxed_in": "r²SCAN", "starting_structure": "a calculated one from the Open Quantum Materials Database"}, "ground_state": {"method": "r²SCAN", "program": "dft", "energy_above_hull_meV_per_atom": 77, "magnetic_order": "none"}, "notes_on_the_results": {"notes": ["The free electrons' plasma energy is 4.64 eV (4.5 across c and 5.0 along c). The mean ε₁ first rises through zero at 2.14 eV, but with an ε₂ of 2.3 that is too damped to count as a plasmon. With such a loss a zero counts only if its width is under a fifth of its energy, and this one's width is 0.70 eV. The lowest zero that is sharp, or has little loss, is the plasmon at 11.98 eV. By axis, the lowest plasmons are: none under 8 eV (a zero at 2.28 eV is too damped) across c and 1.91 eV along c.", "Up to 8 eV, the mean ε₂ of the transitions between bands has local peaks of 2.4 at 2.4 eV and 8.4 at 6.8 eV. It is already over 1 at 0.3 eV, the lowest energy that is looked at, so no onset is given. A clear window, in which it stays under 1 just above the plasmon, is looked for only where the plasmon lies under 5 eV.", "At 633 nm, by axis, ε is −2.7 + 2.0i across c and 0.50 + 2.2i along c. Depending on the polarisation, it reflects 59% across c and 16% along c, a contrast of 43 points.", "Between 0.5 and 5 eV, a small sphere of it in water absorbs with its most prominent peak at 1.90 eV, where its cross-section for each volume is 75 μm² per μm³ and ε is −3.5 + 2.0i for the polarisation that absorbs most. The sphere's plasmon needs ε₁ near −3.5 and a small ε₂.", "From 1.92 eV to 2.28 eV, ε₁ is negative for one polarisation and positive for another, and that is the widest of several such stretches. But to count as hyperbolic it has to be larger in size than ε₂ in both, and no such range is 0.05 eV wide. Within that stretch it comes nearest at 2.10 eV, where ε is −1.2 + 2.0i across c and 1.7 + 2.8i along c."]}, "run_times": {"this_property": ["r²SCAN single point with independent-particle optics (6 atoms, 845 k-points, 70 bands, k·p interpolation between the k-points): 37 s on 4 vCPUs (AMD EPYC)."]}}